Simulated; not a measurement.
{"formula": "K2Sr2UO6", "space_group": "C2/m", "property": "effective masses", "method": {"name": "r²SCAN without spin–orbit coupling or phonons, as the bare bands' conductivity masses, averaged over each edge's carriers at 300 K", "program": "The DFT code and BoltzTraP2 26.3.1"}, "notes": ["A carrier's mass is the harmonic mean over directions.", "The distance to the next band is the least at one k-point, among the states within 0.1 eV of the edge.", "A density-of-states mass gives the effective density of states at 300 K, and can lie under the conductivity mass where a band isn't parabolic.", "Values are capped at 50 mₑ. A heavier mass is only rough, and the interpolation's noise can make it far too light.", "In reality an actinide's 5f bands are much changed by spin–orbit coupling and by correlation, which are left out, so the figures for any edge that is made of them are only a rough guide.", "Coordinates of k are in the reciprocal axes of the conventional cell.", "The remaining notes are on the crystal's structure and ground state.", "Where empty 5f levels set the gap, that in r²SCAN can be far narrower than a hybrid functional's, and we haven't tested it against measurement.", "With spin–orbit coupling a gap in r²SCAN is usually too narrow, so it needn't be nearer the real one than the gap without."], "caution": "Some of these results are doubtful; see the notes after them.", "values": {"electron_mass_mₑ": "over 50", "electron_masses_by_direction_mₑ": {"along b": "over 50", "at 5° from a": "over 50", "at 5° from the normal to the ab plane": "over 50"}, "electron_density_of_states_mass_mₑ": 41, "effective_density_of_conduction_states_at_300_K_per_cm3": 6.6e+21, "conduction_bottom_at": "zone-boundary point k = (0.5, 0.5, −0.5)", "distance_to_the_next_conduction_band_eV": 0.71, "hole_mass_mₑ": 11, "hole_masses_by_direction_mₑ": {"along b": 7.1, "at 5° from a": 8.6, "at 5° from the normal to the ab plane": 35}, "hole_density_of_states_mass_mₑ": 13, "effective_density_of_valence_states_at_300_K_per_cm3": 1.2e+21, "valence_top_at": "near k = (0.37, 1, −0.12)", "distance_to_the_next_valence_band_eV": 0.0}, "structure": {"cell": {"a": 6.345, "b": 10.649, "c": 6.563, "beta": 108.35}, "sites": [["K", "4g", 0, 0.1695, 0], ["Sr", "4h", 0, 0.3375, 0.5], ["U", "2c", 0, 0, 0.5], ["O", "4i", 0.2139, 0, 0.3155], ["O", "8j", 0.1966, 0.1471, 0.6789]], "relaxed_in": "r²SCAN", "starting_structure": "a calculated one from the Alexandria database"}, "ground_state": {"method": "r²SCAN", "program": "dft", "energy_above_hull_meV_per_atom": 28, "magnetic_order": "none"}, "notes_on_the_results": {"notes": ["The conduction band comes within 0.02 eV of its bottom at a point near k = (0.37, 1, −0.12) too.", "Electrons, whose edge lies at the zone-boundary point k = (0.5, 0.5, −0.5): 250 mₑ along b, 310 at 5° from a and 1000 at 5° from the normal to the ab plane, with a harmonic mean of 370. Their band comes within 0.02 eV of that edge at a point near k = (0.37, 1, −0.12), where the gap counts as direct. Their density-of-states mass, with all bands and valleys, is 41.0 mₑ. At the edge's own wavevector, the next band lies 0.76 eV higher. Among the states within 0.1 eV of the edge, that vertical distance falls to about 0.71 eV."], "on_the_method": {"known_error": "We have no test on bands as narrow as its electrons' and holes', whose masses depend strongly on the functional, and whose real carriers often hop as small polarons."}}, "run_times": {"this_property": ["r²SCAN single point with band energies, 3 runs (11 atoms, 45 k-points): from 7 s (bands at 1 k-point) to 11 s (bands at 84 k-points) on 4 vCPUs (AMD EPYC), summing to 26 s.", "r²SCAN single point with band energies, 3 runs (11 atoms, 45 k-points): from 17 s (bands at 320 k-points) to 23 s (bands at 297 k-points) on 16 vCPUs (Intel Xeon), summing to 62 s.", "BoltzTraP2, band interpolation and Boltzmann transport (11 atoms, 5 bands, 380 irreducible k-points): 8 s on 4 vCPUs (AMD EPYC).", "Together these used 19 vCPU-minutes."]}}